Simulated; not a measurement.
{"formula": "Ba2ZrRuO6", "space_group": "Fm-3m", "property": "dilute substitutional solute", "of": {"solute": "Si"}, "method": {"name": "r²SCAN supercell, relaxed in a fixed cell and corrected for its strain", "program": "dft", "known_error": "In pure non-magnetic metals, plain r²SCAN missed 22 measured heats of solution by 0.13 eV on average and up to 0.5, 32 changes of volume by 0.6 Å³ and up to 3.8, with transition metals' the worst, and 18 bindings with a vacancy by 0.07 eV and up to 0.2, and all three heats at saturation were 0.3 to 0.7 eV too high; no compound was checked; no magnet was checked in this functional."}, "notes": ["The remaining notes are on the crystal's structure and ground state.", "Without a U, r²SCAN can turn an insulating oxide or halide with moments into a metal.", "r²SCAN can give a metal moments that are too large, or that the real one lacks, and can choose the wrong order."], "caution": "The crystal's structure or ground state is in some doubt; see the notes after the results.", "values": {"replaces": "Ru", "heat_of_solution_from_its_element_eV": -6.09, "chemical_potential_of_the_replaced_atom_for_that_heat_from_its_element_eV": -1.92, "heat_of_solution_at_saturation_eV": 1.73, "change_of_volume_Å3_per_solute_atom": -10.9}, "structure": {"cell": {"a": 8.195}, "sites": [["Ba", "8c", 0.25, 0.25, 0.25], ["Zr", "4a", 0, 0, 0], ["Ru", "4b", 0.5, 0.5, 0.5], ["O", "24e", 0.2554, 0, 0]], "relaxed_in": "r²SCAN", "starting_structure": "a calculated one from the Alexandria database"}, "ground_state": {"method": "r²SCAN", "program": "dft", "energy_above_hull_meV_per_atom": 0, "magnetic_order": "ferromagnetic"}, "notes_on_the_results": {"notes": ["One atom of Si took the place of one of Ru or Zr or Ba or O in a ferromagnetic supercell of 60 atoms that repeats every 10.0 Å, and the atoms were relaxed in the fixed cell. Each of four unlike sites was calculated.", "Its heat of solution on Ru is −6.09 eV, counted from Si (space group Fd-3m), so dissolving it gives off heat. That is for the growth of the host that favours the solute most, with a chemical potential, counted from the element at 0 K, of −1.92 eV for Ru, in equilibrium with O₂ gas at 1000 K and 1 bar, solid BaZrO₃ from the Materials Project, solid Ba₄ZrRu₃O₁₂ from the Materials Project and solid Ba₅Ru₃O₁₂ (structure by analogy). The heat would be −5.09 eV on Zr, −0.05 eV on Ba and 6.24 eV on O, in the growth that favours each. So those differences needn't be site preferences. The Si prefers the site of Ru to that of Zr by 1.00 eV where the host is grown poorest in Ru or Zr or Ba or O. At saturation the heat on Ru is 1.73 eV, with chemical potentials, counted from the elements at 0 K, of −5.90 eV for Si and 0.00 eV for Ru, in equilibrium with solid BaZrO₃ from the Materials Project, solid Ba₄ZrRu₃O₁₂ from the Materials Project and solid BaSiO₃ from the Materials Project. The higher the heat at saturation, the less dissolves.", "With the Si on Ru, relaxing moves the nearest atoms: 6 O by 0.13 Å inwards on average. The Si stays on the site, and as nearest neighbours has 6 O at 1.85 to 1.89 Å. By the cell's stress and the host's bulk modulus, each atom of Si would shrink the crystal by 10.9 Å³, or 79% of a mean atom's volume. For the fixed cell's strain, 0.05 eV has been taken off its energy there. For a large misfit, larger cells changed the heats by up to 0.2 eV in our three tests, and may change them by more. The Si has next to no moment. It changes the crystal's net moment by −2.00 μB.", "On Zr the Si would change the volume by −9.3 Å³, and has 6 O at 1.70 to 2.59 Å. On Ba it would change the volume by +1.2 Å³, ends 1.06 Å off the site, and has 3 O at 1.78 Å. On O it would change the volume by +20.7 Å³, and has 1 Ru at 2.03 Å and 1 Zr at 2.46 Å.", "No site between the atoms was calculated. Each cell was relaxed again after the Si had been pushed 0.3 Å off its place, so that no symmetry could hold it. That lowered the cell's energy by 0.05 eV for the lone Si on Ru and 0.35 eV for the lone Si on Zr, and the results above are for those forms. A lower form may still have been missed. Zero-point motion and the entropy of vibrations are left out.", "The remaining notes are on the crystal's structure and ground state.", "The Ru ions lie on a symmetry axis and, by a rough count from the net moment, may have their d level partly filled. Uniform strains that split it led to no clearly lower state, but no run started from a Jahn–Teller distortion that alternates from ion to ion. So r²SCAN could have missed a gap that needs such a distortion, or an order of the orbitals or charges.", "The ground state leaves out spin–orbit coupling, which is strong on Ru, and can change or remove the moments, and with them the order and any gap."]}, "run_times": {"this_property": ["Choice of a supercell: 2 s on 16 vCPUs (Intel Xeon).", "r²SCAN single point, 3 runs (10 atoms, 1,152 k-points, spin-polarised): 2.4 to 3.2 min each on 4 vCPUs (Intel Xeon), summing to 8.1 min.", "r²SCAN single point, 6 runs (60 atoms, 192 k-points, spin-polarised): 4.1 to 20 min each on 16 vCPUs (Intel Xeon), summing to 60 min.", "r²SCAN relaxation in a fixed cell, 14 runs (60 atoms, 3×3×3 k-mesh, spin-polarised): from 70 s (4 steps) to 9.6 min (21 steps) on 16 vCPUs, summing to 51 min.", "Together these used 30 vCPU-hours.", "Its runs, timed or not, include those on the perfect crystal, but not any shared ones behind its elements' energies and its competing phases."]}}